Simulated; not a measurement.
{"formula": "NaCaB5O6(OH)6·5H2O", "space_group": "P-1", "property": "the elastic constants, and the bulk, shear and Young's moduli", "method": {"name": "small strains, starting from the crystal as relaxed in AM05", "program": "VASP 6.6.1", "run_in": "AM05", "as_run": ["VASP strained the relaxed crystal, in AM05."], "by_quantity": ["bulk modulus: AM05, Hill's mean"], "in_general": "The cell is strained slightly along each independent direction, its atoms are relaxed, and the elastic constants are read from the stresses, in the ground state's own method and magnetic order. The moduli are Hill's means for a dense polycrystal at 0 K. They say how a perfect crystal gives at first, and nothing of when it yields or breaks. Our DFT code, VASP or ABINIT gives the forces and stresses, and our own scripts fit the constants to them. Outside our DFT code they also relax the atoms, and they correct VASP's stress for its cutoff."}, "notes": ["VASP strained the relaxed crystal, in AM05."], "structure": {"cell": {"a": 6.605, "b": 8.731, "c": 12.786, "alpha": 104.5, "beta": 90.42, "gamma": 108.67}, "sites": [["Na", "2i", 0.2447, 0.4681, 0.0001], ["Ca", "2i", 0.2979, 0.1418, 0.5228], ["H", "2i", 0.0272, 0.7839, 0.5564], ["H", "2i", 0.0973, 0.5855, 0.8378], ["H", "2i", 0.0715, 0.0824, 0.706], ["H", "2i", 0.1045, 0.0891, 0.9211], ["H", "2i", 0.1255, 0.1468, 0.1032], ["H", "2i", 0.1243, 0.403, 0.3302], ["H", "2i", 0.1293, 0.8228, 0.8216], ["H", "2i", 0.1684, 0.4307, 0.628], ["H", "2i", 0.3055, 0.0743, 0.7266], ["H", "2i", 0.3474, 0.1866, 0.9737], ["H", "2i", 0.2925, 0.593, 0.5047], ["H", "2i", 0.3235, 0.7957, 0.0926], ["H", "2i", 0.3292, 0.7912, 0.9637], ["H", "2i", 0.4175, 0.5346, 0.645], ["H", "2i", 0.3924, 0.3578, 0.7993], ["H", "2i", 0.495, 0.4456, 0.1827], ["B", "2i", 0.1037, 0.6469, 0.2298], ["B", "2i", 0.2211, 0.7652, 0.4293], ["B", "2i", 0.2045, 0.1858, 0.2715], ["B", "2i", 0.3293, 0.9459, 0.2976], ["B", "2i", 0.4309, 0.825, 0.7728], ["O", "2i", 0.0021, 0.4845, 0.8588], ["O", "2i", 0.0563, 0.117, 0.1687], ["O", "2i", 0.0736, 0.8382, 0.4964], ["O", "2i", 0.0915, 0.6261, 0.333], ["O", "2i", 0.1375, 0.306, 0.3513], ["O", "2i", 0.1935, 0.181, 0.9827], ["O", "2i", 0.2159, 0.7946, 0.2086], ["O", "2i", 0.1982, 0.0548, 0.3245], ["O", "2i", 0.2276, 0.1474, 0.7081], ["O", "2i", 0.2467, 0.765, 0.8219], ["O", "2i", 0.3058, 0.4424, 0.5939], ["O", "2i", 0.3491, 0.7043, 0.4913], ["O", "2i", 0.3769, 0.8998, 0.3943], ["O", "2i", 0.3937, 0.7664, 0.0245], ["O", "2i", 0.4278, 0.2635, 0.2408], ["O", "2i", 0.4673, 0.9696, 0.7427], ["O", "2i", 0.4789, 0.4625, 0.8531]], "relaxed_in": "AM05", "starting_structure": "a measured one from the Crystallography Open Database"}, "values": {"bulk_modulus_in_GPa": 36, "shear_modulus_in_GPa": 21, "Young's_modulus_in_GPa": 52}, "notes_on_the_results": {"notes": ["Elastic constants in GPa (atoms relaxed under strains of about 1%, x along a and y in the plane of a and b): C₁₁ = 78.9, C₁₂ = 14.9, C₁₃ = 16.8, C₂₂ = 79.5, C₂₃ = 22.3, C₃₃ = 66.4, C₄₄ = 19.7, C₅₅ = 16.4, C₆₆ = 17.8, C₁₄ = 0.8, C₁₅ = −1.0, C₁₆ = 4.4, C₂₄ = −7.5, C₂₅ = 1.0, C₂₆ = 9.6, C₃₄ = −1.8, C₃₅ = −2.8, C₃₆ = 3.2, C₄₅ = 3.1, C₄₆ = −0.1, C₅₆ = −1.4.", "A polycrystal, by Hill's mean: bulk modulus 35.8 GPa, shear modulus 20.9 GPa, Young's modulus 52.5 GPa, Poisson's ratio 0.26."]}, "run_times": {"this_calculation": ["The learned potential PET-OMat, finite-difference Hessian to precondition DFT's relaxation, 13 runs (80 atoms): 74 s to 2.0 min each on 4 vCPUs (AMD EPYC), summing to 23 min.", "VASP, AM05 relaxation in a fixed cell for the elastic constants, 13 runs (80 atoms, 30 k-points): from 19 min (4 steps) to 43 min (6 steps) on 32 vCPUs, summing to 5.8 h.", "Together these used 187 vCPU-hours."]}}